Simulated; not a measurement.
{"formula": "BaAgAs", "space_group": "I4_1md", "property": "relaxed structure and formation energy", "method": {"name": "r²SCAN+rVV10", "program": "dft"}, "notes": ["A learned potential took the relaxation's first steps, and DFT finished it. No distortion of lower symmetry was looked for, except any that an order of spins or orbitals brings, so the crystal may be unstable against one.", "The hull is built from a list of measured and predicted phases of these elements, in the same method. Most of those were relaxed by a learned potential and then loosely by DFT, which in a few left the potential's cell as it was.", "In our tests the cohesive energies of 22 transition metals missed by 0.4 eV per atom on average, and a compound carries its elements' errors in proportion.", "The formation energy is relative to bcc Ba, fcc Ag and grey As."], "caution": "Some of these results are doubtful; see the notes after them.", "values": {"formation_energy_eV_per_atom": -0.906, "energy_above_hull_meV_per_atom": 42, "cohesive_energy_eV_per_atom": 3.72, "band_gap_eV": 0.2, "gap_is_direct": false, "least_direct_gap_eV": 0.28, "density_g_per_cm3": 6.47, "volume_Å3_per_atom": 27.41, "magnetic_order": "none", "dimensions_of_bonding": 3, "is_polar": true, "nearest_neighbours_Å": {"Ag–As": 2.63, "Ba–As": 3.48}, "neighbours": {"Ba": "6 As (4 at 3.48 and 2 at 3.50 Å) and 6 Ag (2 at 3.48 and 4 at 3.49 Å) [BaAs₆ trigonal prism]", "Ag": "3 As (2 at 2.63 and 1 at 2.65 Å) [AgAs₃ trigonal plane]", "As": "3 Ag (2 at 2.63 and 1 at 2.65 Å) and 6 Ba (4 at 3.48 and 2 at 3.50 Å)"}, "lowest_mixture_of_other_formulas": [{"formula": "Ba5As4", "space_group": "Cmce", "share_of_atoms": 0.375, "formation_energy_eV_per_atom": -1.375, "structure_is_by_analogy": true}, {"formula": "Ag", "share_of_atoms": 0.333}, {"formula": "Ba3As4", "space_group": "Fdd2", "share_of_atoms": 0.292, "formation_energy_eV_per_atom": -1.213, "structure_is_by_analogy": true}], "energy_above_that_mixture_meV_per_atom": -37}, "measured": ["Measured on BaAgAs (P63/mmc): volume 27.32 Å³/atom (diffraction)."], "structure": {"cell": {"a": 4.553, "c": 15.864}, "sites": [["Ba", "4a", 0, 0, 0], ["Ag", "4a", 0, 0, 0.4156], ["As", "4a", 0, 0, 0.5825]], "relaxed_in": "r²SCAN+rVV10", "before_relaxation": {"source": "a calculated one from the Alexandria database", "space_group": "I4_1md", "cell": {"a": 4.628, "c": 16.082}, "sites": [["Ba", "4a", 0, 0, 0], ["Ag", "4a", 0, 0, 0.4155], ["As", "4a", 0, 0, 0.5826]]}}, "notes_on_the_results": {"notes": ["With a gap as narrow as this crystal's, r²SCAN+rVV10 can put the wrong valley lowest, as it does in Ge.", "Through its 6 As, Ba shares faces with 2 Ba, edges with 6 Ba and 6 Ag, and corners with 12 Ba (Ba–As–Ba 135 to 136°) and 6 Ag. Through its 3 As, Ag shares edges with 6 Ba, and corners with 6 Ba and 6 Ag (Ag–As–Ag 120°).", "The crystal lies 42 meV per atom above another structure of this formula, a measured one (COD 7209304) in space group P6_3/mmc. That structure has a formation energy of −0.948 eV per atom and 27.3 Å³ per atom, and is listed with 6 atoms in its primitive cell. On its own mesh of k-points, that structure's gap is 0.4 eV in r²SCAN+rVV10 (a full calculation, which looks between those k-points, may find it up to 1 eV narrower, or closed).", "No moments survive from a start with parallel spins.", "The band gap is indirect, from a point near k = (0.4, 0, 1) to Γ. The least direct gap lies at Γ. Here k is in the reciprocal axes of the conventional cell.", "In r²SCAN+rVV10, a gap as narrow as this crystal's is often half the real one, or less."], "on_the_method": {"known_error": "On compounds with a large volume per atom in our tests, it missed measured formation enthalpies by 0.06 eV per atom and volumes by 1.7% on average. Its competing phases and elements may have used any of our builds. Put on one zero, their energies agreed within 0.13 meV per atom in nine of ten, but about one magnetic run in fifty ended in another state."}}, "run_times": {"relaxation_and_ground_state": ["The learned potential PET-MAD, first guess at the structure, which DFT may not use (6 atoms): 11 s on 4 vCPUs (Intel Xeon).", "r²SCAN+rVV10 single point, 5 runs (6 atoms): from 6 s (64 k-points, light settings) to 12 s (256 k-points) on 4 vCPUs, summing to 46 s.", "r²SCAN+rVV10 relaxation (6 atoms, 147 k-points, 5 steps): 13 s on 4 vCPUs (AMD EPYC).", "r²SCAN+rVV10 single point with band energies, 2 runs (6 atoms, 147 k-points): 8 s (bands at 21 k-points) and 18 s (bands at 88 k-points) on 4 vCPUs (Intel Xeon).", "Together these used 6.4 vCPU-minutes."]}}